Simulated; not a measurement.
{"formula": "NbSi2", "space_group": "P6_422", "property": "electron–phonon coupling and superconductivity", "method": {"name": "Harmonic phonons and their coupling to the electrons by linear response in r²SCAN, without spin–orbit coupling, and then the isotropic Eliashberg equations, with an assumed μ* of 0.13, the conventional value (arXiv:cond-mat/9604124), which we take at the phonons' root mean square energy", "program": "dft", "known_error": "In our tests on 39 superconductors it gave 0.3 to 5.5 times the measured transition temperature, and typically 1.3 times, on 20 its λ was typically 1.5 times the value inferred from experiment, and a few metals that hardly superconduct, or don't, got transitions of up to 12 K."}, "notes": ["The mesh of phonons stands for a supercell 13 Å wide. The electrons' smearing of 0.4 eV, with which the phonons were calculated, can hide a weak charge-density wave. For the sums over the Fermi surface, the phonons and their coupling were interpolated onto a much denser mesh.", "A transition temperature of zero means that none was found down to 0.1 K.", "Our own script gets the gap at 0 K, which is Δ and not 2Δ, from the isotropic transition by Mitrović's fit, the coherence length from that gap, and the penetration depth from λ and the plasma energy, as means over directions for a crystal without defects."], "caution": "Some of these results are doubtful; see the notes after them.", "values": {"electron_phonon_coupling_lambda": 0.36, "lambda_by_the_element_that_moves": {"Nb": 0.16, "Si": 0.21}, "three_lowest_branches_share_of_lambda_percent": 23, "most_strongly_coupled_share_of_the_zone_that_gives_half_of_lambda_percent": 40, "superconducting_temperature_K": 0.22, "superconducting_temperature_at_other_mu_star_K": {"0.10": 0.67, "0.16": 0}, "superconducting_temperature_anisotropic_K": 0.24, "superconducting_temperature_by_mcmillans_formula_K": 0.25, "superconducting_temperature_by_allen_and_dynes_formula_K": 0.25, "superconducting_gap_meV": 0.034, "london_penetration_depth_nm": 66, "coherence_length_nm": 2100, "sommerfeld_coefficient_with_phonon_enhancement_mJ_per_K2_per_mol_of_formula_units": 3.1, "states_of_both_spins_at_fermi_level_per_eV_per_atom": 0.33, "plasma_energy_eV": 3.5, "root_mean_square_fermi_speed_1e6_m_per_s": 0.45, "coupling_weighted_logarithmic_mean_phonon_energy_meV": 29, "coupling_weighted_root_mean_square_phonon_energy_meV": 32, "lambda_times_mean_square_phonon_energy_meV2": 370, "phonon_energy_below_which_half_of_lambda_lies_meV": 28, "highest_phonon_energy_meV": 51}, "measured": ["Measured: Sommerfeld coefficient 1.15 mJ/(K²·mol of atoms) (low-temperature specific heat).", "Measured: plasma energy 2.3 eV (Drude fit to optical constants).", "Measured: plasma energy 2.3 eV (optical).", "Measured: superconducting temperature 0.13 K."], "structure": {"cell": {"a": 4.796, "c": 6.579}, "sites": [["Nb", "3c", 0.5, 0, 0], ["Si", "6i", 0.1584, 0.3168, 0]], "relaxed_in": "r²SCAN", "starting_structure": "a calculated one from the Alexandria database"}, "ground_state": {"method": "r²SCAN", "program": "dft", "energy_above_hull_meV_per_atom": 0, "magnetic_order": "none"}, "notes_on_the_results": {"notes": ["The anisotropic transition temperature is from equations that let the gap vary over the Fermi surface, and follow the density of states away from the Fermi level. At a quarter of that temperature, the middle 90% of the states at the Fermi level have gaps of 0.030 to 0.041 meV, a spread of 30% of their mean. With a transition under 1 K, that spread is unsure, and isn't among the values.", "With an eighth of the points on the mesh for the Fermi surface, λ comes out within 1%, and the transition within 0.1 K. The full mesh's density of states is within 3% of the converged one. The phonons' own mesh wasn't refined. At q = (0.5, 0, 0) and q = (0.5, 0, 0.5) in the reciprocal axes of the cell that is given, where a distortion would double the primitive cell, the phonons are merely interpolated, so an instability there could be missed."]}, "run_times": {"this_property": ["r²SCAN single point, 2 runs (9 atoms): 5 s (100 k-points) and 21 s (968 k-points) on 4 vCPUs (Intel Xeon).", "r²SCAN relaxation (9 atoms, 384 k-points, 2 steps): 14 s on 4 vCPUs (Intel Xeon).", "r²SCAN DFPT electron–phonon coupling with its ground state, Boltzmann resistivity and Eliashberg equations (9 atoms, 486 k-points, 18-point q-mesh, 9,216-point fine k- and q-mesh): 9.0 min on 60 vCPUs (Intel Xeon).", "Together these used 9.0 vCPU-hours."]}}